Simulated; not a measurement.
{"formula": "Ca2Pd2Si", "space_group": "C2/c", "property": "electric field gradients and quadrupole couplings", "method": {"name": "r²SCAN", "program": "our DFT code", "known_error": "In our tests on 74 crystals, 83 quadrupole couplings of various elements lay typically 10% from the measured ones, and within 25% four times in five, though small ones can be far off."}, "notes": ["The gradients are for atoms at rest. Vzz is the tensor's principal value of largest size. A coupling is the size of eQVzz/h, for the isotope's tabulated quadrupole moment Q (Stone, IAEA, INDC(NDS)-0833, 2021).", "The gradient at Pd is what is left of large parts that cancel. In our repeats of gradients over 0.3 × 10²¹ V/m² that passed our other checks, our DFT code's and VASP's sizes differed by over a quarter at 3 of 36 sites of Pd and 12 of 55 of Pt."], "caution": "Some of these results are doubtful; see the notes after them.", "values": {"sites": {"Ca": {"Vzz_1e21_V_per_m2": 3.31, "asymmetry": 0.76, "Vzz_axis": "at 79° to its shortest bond (to Pd)", "isotope": "43Ca", "quadrupole_coupling_size_MHz": 3.26, "highest_NQR_line_MHz": 0.656}, "Pd": {"Vzz_1e21_V_per_m2": 13.4, "asymmetry": 0.73, "isotope": "105Pd", "quadrupole_coupling_size_MHz": 214, "highest_NQR_line_MHz": 59.2}, "Si": {"Vzz_1e21_V_per_m2": -1.84, "asymmetry": 0.03}}}, "structure": {"cell": {"a": 9.682, "b": 5.664, "c": 7.751, "beta": 101.62}, "sites": [["Ca", "8f", 0.1525, 0.1261, 0.1529], ["Pd", "8f", 0.1225, 0.3702, 0.5021], ["Si", "4e", 0, 0.6117, 0.25]], "relaxed_in": "r²SCAN", "starting_structure": "a calculated one from the Alexandria database"}, "ground_state": {"method": "r²SCAN", "program": "our DFT code", "energy_above_hull_meV_per_atom": 29, "magnetic_order": "none"}, "notes_on_the_results": {"notes": ["At Pd and Si, a coarser mesh of k-points may change the gradient by up to a quarter, or by 0.04 × 10²¹ V/m² where it is small.", "The remaining notes are on the crystal's structure and ground state.", "The crystal lies 29 meV per atom above another structure of this formula, one built by analogy with a form of Ca₂Pd₂Ge, in space group Fdd2."]}, "run_times": {"this_property": ["Our DFT code, r²SCAN single point with electric field gradients, 2 runs (10 atoms): 20 s (968 k-points) and 32 s (2,025 k-points) on 16 vCPUs (AMD EPYC)."]}}